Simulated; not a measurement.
{"formula": "BaSrAg2S2F2", "space_group": "P4mm", "property": "second-order optical susceptibility", "method": {"name": "r²SCAN perturbation theory to third order, for the electrons at low frequency with the ions held", "program": "The DFT code, with our own scripts for the figures over directions", "known_error": "In our tests on 17 crystals with gaps over 1.5 eV in r²SCAN, a main entry was typically 15% from the one measured with infrared light and at worst 3 times it, in NaNO₂, and small entries were far rougher."}, "notes": ["The response has local fields but no excitons, and keeps r²SCAN's own gap, which is about 1.8 eV on its k-mesh, though a mesh can miss the band edges.", "d is half of χ⁽²⁾, in Voigt's notation with x, y and z along a, b and c. Symmetry, and Kleinman's at low frequency, gives the entries that aren't listed, and all change sign in the inverted crystal.", "A powder's d is Kurtz and Perry's root mean square over orientations, which ignores phase matching. The largest d is a size, without its sign.", "Miller's ratio is the powder's d over the cube of the mean linear susceptibility.", "The remaining notes are on the crystal's structure and ground state.", "r²SCAN puts Cu's and Ag's filled d levels too high, so such a compound's gap is typically 0.6 to 1.1 eV too narrow, and can close."], "values": {"powder_d_pm_per_V": 1.67, "largest_d_with_pump_and_harmonic_polarised_alike_pm_per_V": 1.98, "light_polarised_for_that_d": "at θ = 54° from z, at any φ", "d_pm_per_V": {"d31": -1.68, "d33": -0.17}, "refractive_indices_for_light_polarised": {"across c": 2.242, "along c": 2.009}, "miller_ratio_pm_per_V": 0.033}, "structure": {"cell": {"a": 4.155, "c": 9.253}, "sites": [["Ag", "2c", 0.5, 0, 0], ["Ba", "1a", 0, 0, 0.3447], ["Sr", "1b", 0.5, 0.5, 0.666], ["S", "1a", 0, 0, 0.8176], ["S", "1b", 0.5, 0.5, 0.1862], ["F", "2c", 0.5, 0, 0.5192]], "relaxed_in": "r²SCAN", "starting_structure": "a calculated one from the Open Quantum Materials Database"}, "ground_state": {"method": "r²SCAN", "program": "dft", "energy_above_hull_meV_per_atom": 6, "magnetic_order": "none"}, "run_times": {"this_property": ["r²SCAN DFPT Raman tensors and χ⁽²⁾ with their ground state (8 atoms, 108 k-points, 256-point k-mesh for the density and further k-points of its own for the field's response): 4.2 min on 16 vCPUs (Intel Xeon)."]}}